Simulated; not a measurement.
{"formula": "K2Li2PbO4", "space_group": "C2/m", "property": "refractive index and optical absorption", "method": {"name": "r²SCAN by independent particles, moved to HSE06's gap, without excitons, local fields, phonons or spin–orbit coupling", "program": "dft", "known_error": "In our tests on 54 crystals with direct gaps over 1.2 eV, it missed the refractive index measured below the gap by 3% on average, while Abbe numbers were about a quarter too high, and absorption near the edge was often only half the measured."}, "notes": ["If p, d or f levels of Pb form a band edge, spin–orbit coupling mixes them, which can brighten a weak or forbidden transition, though not one that parity forbids, and can shrink the spread between polarisations.", "The onsets share the error of HSE06's gap. In our tests on 150 semiconductors to which it gave 1 to 4 eV, HSE06 missed the measured gap by 0.3 eV on average, and was up to about 1 eV too narrow in ionic ones.", "The remaining notes are on the crystal's structure and ground state.", "The gap in r²SCAN is typically 20 to 30% too narrow, by our tests."], "structure": {"cell": {"a": 12.142, "b": 3.377, "c": 6.301, "beta": 110.28}, "sites": [["K", "4i", 0.1382, 0, 0.5578], ["Li", "4i", 0.3175, 0, 0.0111], ["Pb", "2a", 0, 0, 0], ["O", "4i", 0.1913, 0, 0.1422], ["O", "4i", 0.4805, 0, 0.2211]], "relaxed_in": "r²SCAN", "starting_structure": "a calculated one from the Alexandria database"}, "values": {"refractive_index_at_long_wavelengths": 1.9, "electronic_permittivity": 3.6, "refractive_index_at_589_nm": 1.96, "refractive_index_at_589_nm_by_polarisation": {"nearly perpendicular to the ab plane": 1.91, "along b": 1.97, "at 8° from a": 2.02}, "birefringence_at_long_wavelengths": 0.093, "birefringence_at_589_nm": 0.109, "abbe_number": 16, "onset_of_direct_absorption_at_1_per_μm_eV": 3.29, "onset_above_band_gap_eV": 0.27, "onset_of_direct_absorption_at_10_per_μm_eV": 3.74, "direct_absorption_at_589_nm_per_μm": 0, "efficiency_of_an_ideal_solar_cell_0.5_μm_thick_by_direct_absorption_percent": 2.2}, "ground_state": {"method": "r²SCAN", "program": "dft", "energy_above_hull_meV_per_atom": 0, "magnetic_order": "none"}, "notes_on_the_results": {"notes": ["Every transition is moved up by 0.86 eV, which makes the least direct gap 3.20 eV, as in HSE06. The band gap in HSE06 is 3.02 eV, and without phonons nothing is absorbed between the two.", "The transition across r²SCAN's least direct gap, at Γ, is weak: its Kane energy 2|p|²/m is 0.53 eV, as a mean over polarisations. The first transition at that point whose mean Kane energy is 1 eV or more lies 0.16 eV higher.", "Some polarisation reaches 1 per μm at 3.21 eV, and at 3.42 eV all of them do, a spread of 0.20 eV. The first polarisation lies along b and the last nearly perpendicular to the bc plane, 90° apart.", "Up to 10 eV, the mean ε₂, smoothed by 0.1 eV, has peaks of 2.3 at 4.5 eV, 4.5 at 6.8 eV, 3.1 at 7.8 eV and 3.6 at 9.1 eV.", "Sunlight (AM1.5G) offers 1.8 mA/cm² above the band gap of 3.02 eV, of which a film 500 nm thick on a mirror, with no reflection at its front, absorbs 0.9 by direct transitions. With only the radiative loss of a perfect absorber with that gap, a film's efficiency would be 2.2%."]}, "run_times": {"this_property": ["HSE06 single point with band energies (9 atoms, 80 k-points, bands at 5 k-points): 8 s on 16 vCPUs (AMD EPYC).", "r²SCAN single point with independent-particle optics (9 atoms, 144 k-points, 58 bands, k·p interpolation between the k-points): 28 s on 4 vCPUs (Intel Xeon).", "r²SCAN single point with independent-particle optics (9 atoms, 144 k-points, 1 k-point for the optics, 14 empty bands): 10 s on 4 vCPUs (Intel Xeon).", "Together these used 4.7 vCPU-minutes."]}}